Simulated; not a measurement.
{"formula": "Ca2MnCrO6", "space_group": "P-1", "property": "Bader charges", "method": {"name": "r²SCAN+U (U = 1.7 eV on Mn and 1 eV on Cr), with Bader's analysis of the density", "program": "our DFT code", "known_error": "In our tests on over 100 crystals, our DFT code's and VASP's mean charges of an element differed by 0.01 e in the median, and by about 0.3 e at most, in perchlorates, where our DFT code's match a calculation with all the electrons."}, "notes": ["A Bader charge is not an oxidation state: in a salt it's usually smaller, and in an alloy it also counts how the atoms share the space.", "Our own script averages the atoms' charges, and gives any maximum of the density on a bond between two like atoms of a non-metal or metalloid to those atoms.", "The remaining notes are on the crystal's structure and ground state.", "In our tests on oxides, the gap in r²SCAN with a U missed measured ones by 0.5 eV on average, and was about as often too wide as too narrow.", "r²SCAN+U can choose the wrong magnetic order, or give one to a crystal that really has none.", "With a U, an order of the d orbitals can distort a crystal far more than it really does."], "caution": "The crystal's structure or ground state is in some doubt; see the notes after the results.", "structure": {"cell": {"a": 5.269, "b": 5.326, "c": 7.411, "alpha": 90.12, "beta": 90.13, "gamma": 90.14}, "sites": [["Ca", "2i", 0.0062, 0.5397, 0.2511], ["Ca", "2i", 0.4907, 0.0389, 0.2518], ["Mn", "1a", 0, 0, 0], ["Mn", "1b", 0, 0, 0.5], ["Cr", "1e", 0.5, 0.5, 0], ["Cr", "1h", 0.5, 0.5, 0.5], ["O", "2i", 0.0734, 0.0167, 0.7504], ["O", "2i", 0.2074, 0.2866, 0.0406], ["O", "2i", 0.2115, 0.2887, 0.4654], ["O", "2i", 0.284, 0.7916, 0.464], ["O", "2i", 0.2921, 0.7889, 0.034], ["O", "2i", 0.4362, 0.5109, 0.7495]], "relaxed_in": "r²SCAN+U (U = 1.7 eV on Mn and 1 eV on Cr)", "starting_structure": "a calculated one from the Open Quantum Materials Database"}, "values": {"mean_charges_e": {"Ca": 1.6, "Mn": 2.02, "Cr": 2.08, "O": -1.22}, "mean_basin_volumes_Å3": {"Ca": 10.8, "Mn": 6.5, "Cr": 6.7, "O": 11.5}}, "ground_state": {"method": "r²SCAN+U", "program": "our DFT code", "energy_above_hull_meV_per_atom": 35, "magnetic_order": "ferrimagnetic"}, "notes_on_the_results": {"notes": ["The remaining notes are on the crystal's structure and ground state.", "The crystal's structure is within 0.1 Å of space group P2_1/m.", "The crystal's relaxation began in space group P2_1/m with 20 atoms in the primitive cell, and didn't keep that symmetry.", "In rougher runs, whose k-points may differ, another magnetic order has nearly the lowest one's energy, and a gap in r²SCAN+U that is about 0.4 eV wider."]}, "run_times": {"this_property": ["Our DFT code, r²SCAN+U single point with Bader charges (20 atoms, 480 k-points, spin-polarised): 2.9 min on 16 vCPUs (AMD EPYC)."]}}